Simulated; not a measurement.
{"material": "amorphous Si₆₄Al₂₀Zr₁₆ oxide", "family": "silicate glasses and oxynitrides", "design": {"base": "Si", "second": "Al", "second_percent": 20, "third": "Zr", "third_percent": 16, "fourth": null, "fourth_percent": 0, "nitrogen": 0}, "nominal_atomic_percent": {"Al": 6.9, "O": 65.52, "Si": 22.07, "Zr": 5.52}, "method": "One cell of this glass, which learned potentials quenched from the melt and DFT then relaxed. One cell's values scatter about the glass's. Springs kept the hot anions from pairing. So fast a quench leaves more disorder than a real glass has, and the composition may really crystallise or unmix. VASP then calculated the cells in r²SCAN+rVV10 at one k-point, without spin. A cell counts as relaxed if no force is over 0.15 eV/Å. A learned potential proposes how the ions follow a strain or a field, and directions in which it slides are pinned. That can leave one cell's modulus a fifth too high. The moduli are Voigt's averages, an upper bound. Neighbours are counted within 1.32 times the cation's usual distance to its three nearest anions, and their means are over the cations. The mean bond length averages each kind of bond's median. The formation energy is from the elements' crystals and molecules, whose runs had their own cutoff and k-meshes, with no correction. The electrons' responses are plain r²SCAN's. The spectrum is of independent electrons on a finer mesh, with the empty bands raised by HSE06's shift. Tauc's line is fitted where α is 30,000 to 200,000 per cm, and no gap is given where it ends well below the cells' lowest transitions. The index is at 633 nm, from ε∞ in a finite field, with that spectrum's dispersion.", "check_against_measurements": {"summary": "Against measurements on dense films and bulk glasses of oxides and oxynitrides, this method's mean error, and its root-mean-square error in a change, were: density 1% low and 5% (45 cases); Young's modulus 18% low and 21% (29 cases); index 1% high and 3% (34 cases); dielectric constant κ 3% low and 37% (76 cases); Tauc gap 13% low and 23% (31 cases, and 1 with no value). Over amorphous materials of all sorts, they were 1% high and 2% for 50 bond lengths, and 1% high and 13% for 53 coordination numbers. No formation energy or thermal conductivity was compared.", "properties": {"density": {"bar": "met", "least_change_taken_as_resolved": "12%"}, "Young's modulus": {"bar": "missed, with an error in a change of 21% (23% among films), against a bar of 11% and 64% for predicting no change", "least_change_taken_as_resolved": "26%"}, "refractive index": {"bar": "missed, with an error in a change of 4.1% among films, against a bar of 3.5% and 19% for predicting no change", "least_change_taken_as_resolved": "7%"}, "dielectric constant κ": {"bar": "missed, with an error in a change of 37% (45% among films), against a bar of 15% and 90% for predicting no change", "least_change_taken_as_resolved": "57%"}, "Tauc gap": {"bar": "missed, with an error in a change of 23%, against a bar of 9% and 39% for predicting no change", "least_change_taken_as_resolved": "26%"}, "mean bond length": {"bar": "missed, with an error in a change of 2.7% among films, against a bar of 2% and 22% for predicting no change", "least_change_taken_as_resolved": "4%"}, "mean coordination number": {"bar": "missed, with an error in a change of 13% (15% among films), against a bar of 10% and 69% for predicting no change", "least_change_taken_as_resolved": "17%"}}}, "atoms_in_the_cell": {"Al": 6, "O": 65, "Si": 22, "Zr": 6}, "density_g_per_cm3": 2.784, "youngs_modulus_gpa": 70.738, "mean_coordination": 4.412, "mean_bond_length_angstrom": 1.782, "formation_energy_ev_per_atom": -3.073, "bulk_modulus_gpa": 42.754, "shear_modulus_gpa": 28.89, "failures": [], "structure_from_the_learned_potential": {"cubic_cell_side_angstrom": 11.243, "positions_angstrom": {"Al": [[1.338, 2.087, 10.695], [2.958, 6.792, 0.133], [10.173, 6.616, 0.524], [5.066, 10.644, 9.472], [0.124, 4.095, 5.01], [2.155, 10.999, 8.224]], "O": [[10.646, 5.682, 5.591], [4.108, 9.839, 10.667], [7.28, 11.108, 6.702], [1.488, 10.842, 2.36], [9.713, 3.942, 4.117], [7.615, 5.922, 6.645], [10.707, 9.253, 3.836], [5.29, 2.47, 0.674], [4.173, 0.792, 6.112], [2.685, 2.464, 0.423], [4.024, 3.474, 5.106], [10.802, 7.151, 2.11], [3.898, 0.471, 8.581], [6.654, 5.354, 0.576], [0.711, 0.755, 4.358], [5.261, 9.681, 5.639], [6.631, 3.824, 5.655], [2.111, 8.412, 0.55], [1.121, 0.572, 6.926], [0.102, 6.037, 10.671], [8.005, 3.427, 8.394], [10.313, 2.171, 8.53], [7.433, 8.543, 6.612], [9.36, 8.007, 11.183], [9.725, 7.401, 7.202], [5.892, 5.485, 9.271], [8.188, 1.49, 4.743], [2.009, 9.43, 9.154], [7.149, 0.81, 1.359], [1.016, 3.637, 9.794], [3.646, 5.844, 6.778], [8.47, 1.786, 10.486], [3.079, 1.594, 3.435], [2.963, 10.426, 4.41], [10.755, 10.005, 1.087], [6.342, 0.325, 10.095], [9.922, 0.084, 6.055], [7.541, 3.289, 1.948], [3.129, 5.54, 4.19], [8.848, 7.553, 4.636], [2.329, 5.963, 1.565], [1.086, 7.211, 7.099], [2.679, 6.797, 9.586], [8.485, 10.451, 11.157], [9.699, 4.082, 10.201], [4.149, 4.623, 11.075], [5.463, 2.635, 7.797], [1.477, 1.172, 9.213], [5.636, 9.563, 8.228], [4.704, 7.029, 0.048], [2.917, 2.666, 7.546], [11.063, 5.132, 8.129], [3.901, 3.772, 2.385], [8.222, 10.142, 4.502], [9.229, 5.372, 1.373], [7.689, 5.394, 3.245], [0.136, 1.465, 0.647], [8.622, 8.971, 2.255], [1.624, 4.26, 5.975], [1.773, 7.485, 3.636], [0.638, 5.016, 3.453], [2.95, 9.736, 6.945], [1.745, 10.896, 11.18], [5.721, 2.229, 3.322], [11.079, 2.543, 5.934]], "Si": [[2.0, 5.928, 3.127], [0.017, 0.919, 5.802], [4.208, 1.721, 7.5], [3.917, 3.357, 0.795], [9.103, 2.781, 9.368], [8.379, 0.13, 5.544], [2.116, 0.351, 3.697], [7.696, 4.92, 1.673], [2.547, 9.576, 10.698], [5.4, 5.685, 10.781], [4.154, 2.797, 3.653], [6.393, 9.731, 6.839], [11.087, 4.774, 9.748], [9.111, 9.033, 3.809], [8.34, 7.279, 6.346], [9.22, 9.348, 0.774], [10.964, 6.373, 7.037], [3.13, 4.801, 5.634], [6.37, 2.129, 1.78], [7.589, 0.544, 11.018], [0.596, 11.241, 0.981], [3.848, 10.461, 5.796]], "Zr": [[9.788, 5.878, 3.524], [7.717, 3.324, 4.274], [6.524, 4.375, 7.649], [2.828, 7.535, 7.86], [0.962, 2.667, 7.825], [0.849, 8.673, 2.506]]}}, "structure_relaxed_by_dft": {"cubic_cell_side_angstrom": 11.218, "positions_angstrom": {"Al": [[1.331, 2.083, 10.671], [2.941, 6.778, 0.144], [10.17, 6.592, 0.53], [5.048, 10.602, 9.447], [0.118, 4.087, 5.006], [2.143, 10.975, 8.203]], "O": [[10.633, 5.69, 5.576], [4.093, 9.811, 10.649], [7.237, 11.061, 6.708], [1.469, 10.83, 2.345], [9.681, 3.94, 4.131], [7.655, 5.887, 6.625], [10.684, 9.269, 3.816], [5.285, 2.459, 0.662], [4.168, 0.783, 6.087], [2.671, 2.458, 0.435], [3.99, 3.443, 5.103], [10.784, 7.135, 2.113], [3.895, 0.458, 8.554], [6.644, 5.342, 0.562], [0.688, 0.754, 4.35], [5.237, 9.64, 5.611], [6.556, 3.858, 5.618], [2.094, 8.392, 0.558], [1.117, 0.57, 6.91], [0.146, 6.023, 10.668], [8.001, 3.428, 8.354], [10.304, 2.164, 8.514], [7.397, 8.495, 6.592], [9.345, 7.965, 11.143], [9.725, 7.424, 7.19], [5.875, 5.496, 9.235], [8.144, 1.506, 4.772], [1.997, 9.404, 9.131], [7.148, 0.8, 1.354], [1.027, 3.632, 9.767], [3.673, 5.819, 6.784], [8.443, 1.795, 10.458], [3.053, 1.595, 3.414], [2.936, 10.394, 4.39], [10.728, 9.964, 1.079], [6.329, 0.302, 10.066], [9.878, 0.085, 6.071], [7.511, 3.288, 1.96], [3.139, 5.533, 4.196], [8.847, 7.549, 4.625], [2.328, 5.948, 1.574], [1.118, 7.204, 7.077], [2.694, 6.789, 9.572], [8.48, 10.424, 11.113], [9.69, 4.085, 10.173], [4.142, 4.607, 11.033], [5.476, 2.615, 7.777], [1.487, 1.176, 9.188], [5.584, 9.493, 8.209], [4.688, 7.017, 0.077], [2.929, 2.666, 7.518], [11.04, 5.145, 8.112], [3.912, 3.77, 2.378], [8.19, 10.132, 4.489], [9.225, 5.344, 1.363], [7.686, 5.408, 3.231], [0.115, 1.465, 0.628], [8.593, 8.948, 2.239], [1.614, 4.269, 5.98], [1.728, 7.449, 3.668], [0.645, 4.974, 3.447], [2.933, 9.718, 6.926], [1.732, 10.873, 11.15], [5.7, 2.195, 3.318], [11.051, 2.542, 5.928]], "Si": [[1.997, 5.903, 3.136], [11.217, 0.915, 5.798], [4.214, 1.712, 7.478], [3.912, 3.349, 0.787], [9.09, 2.784, 9.341], [8.336, 0.131, 5.552], [2.09, 0.354, 3.683], [7.687, 4.917, 1.661], [2.53, 9.549, 10.676], [5.385, 5.684, 10.753], [4.14, 2.783, 3.646], [6.356, 9.679, 6.823], [11.082, 4.778, 9.726], [9.09, 9.028, 3.791], [8.347, 7.264, 6.326], [9.2, 9.309, 0.755], [10.959, 6.385, 7.019], [3.13, 4.788, 5.64], [6.356, 2.112, 1.778], [7.579, 0.538, 10.984], [0.574, 11.215, 0.968], [3.83, 10.429, 5.772]], "Zr": [[9.774, 5.871, 3.52], [7.683, 3.332, 4.268], [6.506, 4.378, 7.62], [2.859, 7.536, 7.846], [0.974, 2.674, 7.804], [0.866, 8.66, 2.512]]}}, "run_times": ["melt and quench on the learned potential PET-MAD-S 1.6 (with VASP's single points, to correct its pressure), 6 runs (99 to 101 atoms): 4,527 to 10,462 s each on 4 vCPUs (AMD EPYC).", "r²SCAN+rVV10 relaxation in VASP, 6 runs (99 to 101 atoms): 376 to 581 s each on 16 vCPUs (AMD EPYC, Intel Xeon).", "r²SCAN response to a field in VASP, 4 runs (99 to 101 atoms): 885 to 2,174 s each on 16 vCPUs (AMD EPYC, Intel Xeon).", "r²SCAN response to a field in VASP (again, by damped steps, as the Born charges had missed their sum rule), 2 runs (99 to 101 atoms): 2,501 to 3,018 s each on 16 vCPUs (AMD EPYC).", "r²SCAN+rVV10 force constants in VASP, 4 runs (99 to 101 atoms): 463 to 2,223 s each on 16 vCPUs (AMD EPYC, Intel Xeon).", "r²SCAN+rVV10 elastic constants in VASP, 4 runs (99 to 101 atoms): 698 to 1,278 s each on 16 vCPUs (AMD EPYC, Intel Xeon).", "HSE06 levels in VASP, 4 runs (99 to 101 atoms): 152 to 417 s each on 16 vCPUs (AMD EPYC).", "r²SCAN optical spectrum in VASP, 4 runs (99 to 101 atoms): 502 to 948 s each on 16 vCPUs (AMD EPYC, Intel Xeon).", "r²SCAN+rVV10 elastic constants in VASP, with no result, 2 runs: 1,291 to 1,308 s each on 16 vCPUs (AMD EPYC)."]}